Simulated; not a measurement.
{"formula": "HgZnTe2", "space_group": "P-4m2", "property": "point defect", "of": {"defect": "Te vacancy"}, "method": {"name": "r²SCAN+rVV10 supercell at one k-point, searched from several starting structures in PBEsol, corrected for its size, and set against HSE06's band edges", "program": "VASP 6.6.1, with our DFT code for the band edges and the permittivity, and pydefect 0.10.1 for the correction", "known_error": "Seven anion vacancies' levels were 0.6 eV from measured ones on average; formation energies were 0.5 eV off for Schottky and Frenkel pairs, nearly all in halides, and a like calculation of neutral oxygen vacancies was 0.8 eV off."}, "notes": ["The remaining notes are on the crystal's structure and ground state.", "The ground state's two gaps alone don't show whether spin–orbit coupling has inverted the bands.", "Without spin–orbit coupling, a narrow gap in r²SCAN+rVV10 of a compound of Sb, Te, Hg or Tl can be too wide as well as too narrow.", "With spin–orbit coupling a gap in r²SCAN+rVV10 is usually too narrow, unless the bands are inverted, so it needn't be nearer the real one than the gap without."], "caution": "Some of these results are doubtful; see the notes after them.", "values": {"host_band_gap_eV": 0.97, "stable_charges": [2, 0], "further_charges_may_be_stable": true, "transition_levels": [{"charges": "+2/0", "above_valence_band_eV": 0.17, "below_conduction_band_eV": 0.8}], "formation_energy_with_fermi_level_at_valence_band_top_eV": {"+2": 1.09, "0": 1.43, "-1": 2.57, "-2": 3.77, "-3": 4.96}, "formation_energy_with_fermi_level_in_mid_gap_eV": 1.43, "growth_for_these_energies": {"favours_the_defect": "most", "chemical_potentials_from_elements_at_0_K_eV": {"Te": -0.32}, "in_equilibrium_with": ["the phases into which the crystal would decompose, in its place", "elemental Hg", "solid HgTe from the Materials Project"]}, "opposite_growth": {"chemical_potentials_from_elements_at_0_K_eV": {"Te": 0.0}, "in_equilibrium_with": ["the phases into which the crystal would decompose, in its place", "elemental Te"], "adds_to_formation_energy_eV": 0.32}}, "structure": {"cell": {"a": 4.439, "c": 6.341}, "sites": [["Hg", "1a", 0, 0, 0], ["Zn", "1c", 0.5, 0.5, 0.5], ["Te", "2g", 0, 0.5, 0.2717]], "relaxed_in": "r²SCAN+rVV10", "starting_structure": "a calculated one from the Materials Project"}, "ground_state": {"method": "r²SCAN+rVV10", "program": "our DFT code", "energy_above_hull_meV_per_atom": 11, "magnetic_order": "none"}, "notes_on_the_results": {"notes": ["Charges from +2 to −4 were calculated, in a supercell of 48 atoms whose images lie 11.8 Å apart. There, at one mean-value k-point, away from Γ, VASP relaxed 22 defect structures with PBEsol, and then, with r²SCAN+rVV10, the best at each charge that the defect held. A relaxation stops, often at its first step in the second functional, once it is predicted to gain under 4 meV more in the first or 8 meV in the second, and that gain is counted. One that runs out of steps may have up to 50 meV left. The size correction (after Kumagai and Oba) uses a static permittivity of 14.2 to 17.1 by axis. Across a direct gap of only 0.54 eV that permittivity may be too large, and so the correction too small.", "Aligned by the mean electrostatic potential, HSE06's valence-band top lies 0.22 eV below r²SCAN+rVV10's, and its conduction-band bottom 0.24 eV above r²SCAN+rVV10's, whose gap is 0.51 eV with the supercell's settings. These values leave out spin–orbit coupling, which narrows the ground state's gap by 0.25 eV. Unless it is said below, a deep level stays put while those edges move, so its depth changes by that edge's shift.", "The level (+2/0) is where those two charges cross, but the charge +1 may be stable between them, since not every starting structure settled in the search for a distortion that traps its electron. The charge of 0 may not be stable at all, since the state at a charge of +1 may lie lower. No negative state was found to be stable in the gap (though the crossing (0/−1) lies only 0.17 eV inside the conduction band).", "At a charge of +2, its 2 nearest Zn (at first 2.65 Å away) move about 0.65 Å outwards, and its 2 nearest Hg (at first 2.81 Å away) move about 0.6 Å outwards. At a charge of 0, one Hg atom nearby moves 2.7 Å, into the empty site, and then has 2 Zn at 2.92 Å.", "At a charge of −2 it or the atoms near it can rearrange, but the best such structure that was found misses being stable by 0.40 eV where it comes nearest: one Hg atom nearby moves 1.8 Å towards the site, and then has 1 Hg at 2.87 Å, 2 Zn at 2.93 to 3.33 Å and 2 Te at 3.40 Å.", "These energies put the crystal 11 meV per atom above its competing phases of other formulas, which is within the functional's error, so it is taken as level with them, which narrows the chemical potentials' range or fixes them.", "Not every starting structure settled in the search for a distortion that traps an electron at a charge of +2, so a lower state at a charge of +1 may have been missed.", "These further numbers aren't settled. With a calculated band mass of 0.075 free-electron masses, a hydrogen-like model would bind the electron at a charge of +1 by roughly 0.016 eV.", "With the Fermi level at the valence-band top, the formation energy is 6.35 eV at a charge of −4. By these runs that charge is never stable, and in a larger cell the defect may not keep it.", "At a charge of −3, where it isn't stable, the last carriers may be the band's own, which only so small a cell holds near the defect. The level (+2/0) lies inside r²SCAN's own valence band, and would leave the gap if it moved with that edge to HSE06's. Only the nearest neighbours are listed, so longer bonds may be left out.", "The remaining notes are on the crystal's structure and ground state.", "Another structure of this formula, one built by analogy in space group I-42d, lies 8 meV per atom below the crystal."]}, "run_times": {"this_property": ["Our DFT code, r²SCAN single point, 2 runs (4 atoms): 7 s (72 k-points) and 8 s (294 k-points) on 4 vCPUs (AMD EPYC).", "Our DFT code, r²SCAN single point with band energies, 2 runs (4 atoms, 245 k-points): 7 s (bands at 3 k-points) and 15 s (bands at 100 k-points) on 4 vCPUs (AMD EPYC).", "Our DFT code, HSE06 single point (4 atoms, 108 k-points): 26 s on 16 vCPUs (Intel Xeon).", "Our DFT code, r²SCAN single point with band energies (4 atoms, 245 k-points, bands at 4 k-points): 8 s on 4 vCPUs (Intel Xeon).", "Our DFT code, r²SCAN DFPT Γ-point phonons, permittivity and Born charges with their ground state (4 atoms, 294 k-points, further k-points of its own for the field's response): 88 s on 16 vCPUs (Intel Xeon).", "pydefect, finite-size charge corrections, 26 runs: 1 to 4 s each on 4 vCPUs (AMD EPYC), summing to 53 s.", "Its runs, timed or not, include those on the perfect crystal, and any on an element, but not those behind its hull of competing phases."]}}